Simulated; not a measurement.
{"formula": "Sb5O7I", "space_group": "P2_1/c", "property": "the band gap in LAK, TASK, mTASK or HLE17, semilocal stand-ins for a hybrid", "method": {"name": "a meta-GGA made for gaps, starting from the crystal as relaxed in r²SCAN+rVV10", "program": "VASP 6.6.1", "settings": {"functional": "LAK"}, "run_in": "LAK", "in_general": "Each meta-GGA is self-consistent on the ground state's structure and magnetic order, without spin–orbit coupling. Against measured gaps, our mean signed errors for s–p semiconductors and for insulators over 4.5 eV were: TASK +0.1 and −0.5 eV, mTASK +0.4 and +0.5, LAK −0.2 and −2.4, HLE17 −0.3 and −1.7, and r²SCAN −0.6 and −2.5. All were low for oxides with empty d shells, and TASK averaged −0.7 in oxides and fluorides. VASP gives the levels, and our own scripts find the band edges. Any check in GPAW calls Libxc through a wrapper of our own for LAK and HLE17, and makes some of its PAW files afresh."}, "structure": {"cell": {"a": 6.77, "b": 12.652, "c": 13.475, "beta": 121.19}, "sites": [["Sb", "4e", 0.0424, 0.2363, 0.0963], ["Sb", "4e", 0.3268, 0.241, 0.4332], ["Sb", "4e", 0.3263, 0.5506, 0.0814], ["Sb", "4e", 0.3308, 0.548, 0.5721], ["Sb", "4e", 0.3441, 0.7438, 0.2581], ["O", "4e", 0.0189, 0.6116, 0.5025], ["O", "4e", 0.102, 0.6709, 0.0418], ["O", "4e", 0.3383, 0.2479, 0.5869], ["O", "4e", 0.3964, 0.6681, 0.4948], ["O", "4e", 0.4578, 0.633, 0.7147], ["O", "4e", 0.4754, 0.6164, 0.004], ["O", "4e", 0.4804, 0.1383, 0.2766], ["I", "4e", 0.0318, 0.0051, 0.7446]], "relaxed_in": "r²SCAN+rVV10", "starting_structure": "a measured one from the Crystallography Open Database"}, "values": {"band_gap_in_LAK_in_eV": 3.15, "excess_of_the_least_direct_gap_over_the_band_gap_in_LAK_in_eV": 0}, "notes_on_the_results": {"notes": ["Band gap in LAK, by VASP, on the structure that r²SCAN+rVV10 gave: 3.15 eV, direct, at Γ.", "Band gap in r²SCAN+rVV10 itself, by our DFT code in the ground state: 2.98 eV, direct, at Γ."]}, "run_times": {"this_calculation": ["VASP, LAK ground state and band-edge search (52 atoms, 12 k-points): 79 min on 16 vCPUs (Intel Xeon)."]}}